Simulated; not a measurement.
{"formula": "Fr3Na2F5", "space_group": "I4/mmm", "property": "band gap", "method": {"name": "HSE06, without phonons or spin–orbit coupling, but for the values that name the coupling", "program": "dft"}, "notes": ["The change that spin–orbit coupling makes to the gap is from HSE06 made self-consistent with it.", "Coordinates of k are in the reciprocal axes of the conventional cell.", "The remaining notes are on the crystal's structure and ground state.", "Nearly all the compounds of Fr from which the hull is built are copies of like elements' compounds, so a missing competing phase is likelier than usual."], "structure": {"cell": {"a": 4.346, "c": 23.596}, "sites": [["Fr", "2a", 0, 0, 0], ["Fr", "4e", 0, 0, 0.3682], ["Na", "4e", 0, 0, 0.2226], ["F", "2b", 0, 0, 0.5], ["F", "4d", 0, 0.5, 0.25], ["F", "4e", 0, 0, 0.1288]], "relaxed_in": "r²SCAN", "starting_structure": "a guess, made by putting other elements into another crystal's structure, with its cell estimated from like compounds, by learned potentials and a fit to DFT's volumes"}, "values": {"band_gap_eV": 6.54, "gap_type": "indirect", "valence_top_at": "zone-boundary point k = (0.5, 0.5, 0)", "conduction_bottom_at": "Γ", "least_direct_gap_eV": 6.8, "least_direct_gap_at": "Γ", "band_gap_with_spin_orbit_eV": 6.26, "least_direct_gap_with_spin_orbit_eV": 6.47}, "ground_state": {"method": "r²SCAN", "program": "dft", "energy_above_hull_meV_per_atom": 17, "band_gap_eV": 5.47, "band_gap_with_spin_orbit_eV": 5.27, "magnetic_order": "none"}, "notes_on_the_results": {"on_the_method": {"known_error": "In our tests on 19 halides to which it gave over 6 eV, HSE06 was 2 eV narrower than the measured gap on average."}}, "run_times": {"this_property": ["HSE06 single point with band energies, 2 runs (10 atoms, 25 k-points): 15 s (bands at 1 k-point) and 18 s (bands at 4 k-points) on 16 vCPUs (Intel Xeon).", "HSE06+SOC single point with band energies (10 atoms, 25 k-points, bands at 1 k-point): 4.5 min on 32 vCPUs (Intel Xeon).", "Together these used 2.6 vCPU-hours."]}}